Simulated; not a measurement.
{"fragment": "SiClI2", "formula": "SiClI2", "face": "NiSi(111)", "about": "Part of a network of reactions for the thermal atomic layer deposition of NiSi on itself. The slab was cut from the crystal at rev-vdW-DF2's lattice (a = 5.156, b = 3.364, c = 5.600 Å), and is 8.2 Å thick, with its lowest 57% of atoms held and Ni and Si outermost. In rev-vdW-DF2 it had the lowest surface energy, by only 1 to 3%, of 39 endings of 9 low-index faces that aren't polar, each in its smallest cell, at chemical potentials midway between those of the film's equilibria with its two neighbouring solids. In rev-vdW-DF2's tests of this slab with Cl, CO and an adatom, a finer k-mesh than the energies' moved an energy of adsorption by up to 0.01 eV (0.8%), a wider cell (where the site was the same) by 0.009 eV (0.7%), and more held layers by 0.03 eV (2.3%), where the percentages are of those energies' mean size.", "method": "Plane-wave PAW DFT. rev-vdW-DF2 made the structures and vibrations, from starts that learned potentials proposed, and r²SCAN+rVV10, optB88-vdW and RPBE are single points on those structures. optB88-vdW is close kin to rev-vdW-DF2, so their agreement shows little, and RPBE has no dispersion, so it binds large fragments too weakly. A star marks what is adsorbed. Each fragment is alone in its cell on a clean face, where a film that grows is crowded and rough. Energies are electronic, with no zero-point energy unless they say so. The slab is Ni42Si48, with its lowest 51 atoms held, in a cell of 1.16 nm² by 25 Å, with a dipole correction. Its k-mesh is 2×2 shifted for structures and 3×3 shifted for energies, which are extrapolated from a Gaussian smearing of 0.2 eV. Each energy had a search for lower electronic states. rev-vdW-DF2's also tested for a magnet, and the other methods have spin only where it found one. Free molecules and solids were relaxed in rev-vdW-DF2 too, in cells and meshes of their own, and each method has one cutoff for them and the slab. Atoms count as bonded within 1.22 times the sum of their covalent radii plus 0.1 Å, and hollows of different stacking aren't told apart. Wavenumbers are with the slab held still, so by the reduced mass the stretch of a bond to one of its atoms is too low, by up to about half where that atom is much the lighter.", "search": "The learned potential PET-MAD relaxed 112 starts, which were made by docking it at random sites. It then tried 64 changes to the lowest. Another learned potential relaxed 144 more starts. DFT relaxed 5 of the proposed structures.", "known_errors": ["Against 9 binding energies of H, O and small molecules on Ru, Rh and Ir, derived from measurements, the mean absolute error was 0.33 eV (29% of the mean size) in rev-vdW-DF2, 0.49 (43%) in r²SCAN+rVV10, 0.33 (29%) in optB88-vdW and 0.29 (25%) in RPBE. In rev-vdW-DF2, all of them were too strong. RPBE's error is mostly that of NH₃ and two alkanes, which it binds too weakly or not at all. In rev-vdW-DF2, 7 differences between them of over 0.2 eV (0.61 on average) were 25% off, and 100% had the right sign. So rev-vdW-DF2 missed our pass mark (0.2 eV and 25%, with differences under 50% off and 85% right in sign). Trends between faces are barely tested. No measured case had a halogen, a precursor or a large ligand, or was on Mo or a compound.", "A random 75 early fragments were searched again, about three times as hard and from another seed. In rev-vdW-DF2 that found a state over 0.1 eV lower (3% of a mean formation energy) in 6 of them, by at most 0.8 eV. The larger ones among them had had about 50 to 65 starts on PET-MAD, where later ones have 112."], "first_starts_that_became_something_else_on_PET-MAD": {"SiClI* + I*": 28, "SiCl* + 2 I*": 7, "SiI* + Cl* + I*": 5, "SiI2* + Cl*": 5, "others": 1}, "formation_energy_eV": {"reaction": "HCl(g) + SiH4(g) + 2 HI(g) → SiClI2* + 3.5 H2(g)", "rev-vdW-DF2": -3.7, "r²SCAN+rVV10": -3.85, "optB88-vdW": -3.77, "RPBE": -2.37, "range": "1.48 eV, 43% of their mean size (0.15 eV without RPBE)", "signs": "agree"}, "in_rev-vdW-DF2": {"bonded": "Si to 1 Ni; I to 1 Si", "bonds_to_the_slab_Å": {"Si2–Ni(s)": [2.19], "I4–Si(s)": [2.69]}, "own_bonds_Å": {"Cl1–Si2": 2.08, "Si2–I3": 2.51, "Si2–I4": 2.76}, "bader_charge_e": -0.13, "bader_charges_e": {"Cl1": -0.73, "Si2": 1.35, "I3": -0.42, "I4": -0.34}, "work_function_eV": {"clean": 4.92, "with_it": 4.92}, "d_band_centre_of_the_bonded_atoms_when_clean_eV": -2.02, "largest_move_of_a_slab_atom_Å": 0.11, "poses_and_their_eV_above_it_on_the_structures_mesh": [["Si to 1 Ni; I to 1 Si", 0.0], ["Si to 1 Ni; I to 1 Si", 0.04], ["Si to 1 Ni; I to 1 Si", 0.19]], "structure_Å": "Cl1 0.00 0.00 3.36; Si2 0.85 1.34 2.02; I3 3.11 1.89 2.98; I4 -0.56 3.65 2.56; Ni(s) 0.73 1.20 -0.16; Si(s) 0.13 3.48 -0.04"}, "run_times": ["a search for a fragment's poses with the learned potential PET-MAD (94 atoms): 598 s on 16 vCPUs (AMD EPYC).", "relaxations with a learned potential, and not DFT (94 atoms): 15 s on one shared H100.", "rev-vdW-DF2 relaxation of a slab, 6 runs (90 to 94 atoms): 40 to 686 s each on 16 vCPUs (AMD EPYC, Intel Xeon).", "rev-vdW-DF2 single point on a slab, with a search for lower electronic states, 3 runs (90 to 94 atoms): 27 to 321 s each on 16 vCPUs (AMD EPYC).", "r²SCAN+rVV10 single point on a slab, with a search for lower electronic states, 2 runs (90 to 94 atoms): 126 to 447 s each on 16 vCPUs (AMD EPYC, Intel Xeon).", "optB88-vdW single point on a slab, with a search for lower electronic states, 2 runs (90 to 94 atoms): 44 to 61 s each on 16 vCPUs (AMD EPYC).", "RPBE single point on a slab, with a search for lower electronic states, 2 runs (90 to 94 atoms): 29 to 52 s each on 16 vCPUs (AMD EPYC).", "rev-vdW-DF2 force constants of an adsorbate by finite differences in the DFT code (94 atoms): 792 s on 16 vCPUs (AMD EPYC)."]}